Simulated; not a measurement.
{"material": "amorphous Ge₀.₉Ga₀.₁O₁.₉₅ on monolayer WSe₂", "family": "amorphous insulators on monolayer channels", "design": {"channel": "WSe2", "host": "Ge", "guest": "Ga", "share": 0.1, "nitrogen": 0}, "what": "one cell of amorphous Ge₀.₉Ga₀.₁O₁.₉₅", "formula": "Ga4Ge35O76", "method": "Quenched from the melt with the learned potential PET-MAD, which also gave the vibrations, and relaxed with its cell in r²SCAN (our DFT code). The gap with vibrations is from one snapshot, so its difference from the gap at rest is noisy. A gap is at Γ. It passes over one filled level for every 20 anions, and up to as many empty ones that are spread over fewer than ten atoms. The optical permittivity is from r²SCAN in VASP.", "check_against_measurements": {"summary": "This method failed its check, against 20 barriers for holes by photoemission on MoS₂ and WS₂ of one or more layers. A change of insulator was 1.31 eV off (root mean square), where 0.5 was allowed and predicting no change gives 1.28. The values were 1.0 eV off, and the worst, one each of TiO₂ and ZnO, 2.5 eV. Three changes of channel on silica were 0.95 eV off, against 0.57. Six conduction edges by internal photoemission were from 0.4 eV too low to 1.4 eV too high. These figures are from before hydrogen was tethered to the anions in the melt. The channel's gap, which the barrier for electrons subtracts, is unchecked, as are the density, the permittivity and the bonds.", "properties": {}}, "caveats": ["By our own rule, a cell is partly crystallised if its cations' strongest Bragg peak is over half a perfect crystal's. Glassy ones have 0.15 to 0.4 of it, and some lie between.", "The hybrid's gaps of these glasses can miss those of real films by about 2 eV either way. Silica's is 9.9 eV against a measured 8.9 (Afanas'ev and Stesmans, 2000)."], "quench_ps": 14.1, "partly_crystallised": false, "density_g_cm3": 3.431, "optical_permittivity_zz": 2.519, "gap_ev": {"r2scan": 3.689, "hse06": 4.878, "dielectric_dependent_pbe0": 7.188, "dielectric_dependent_pbe0_with_vibrations": 6.973}, "cations": {"Ga": {"anions_around": 4.0, "median_bond_angstrom": 1.839}, "Ge": {"anions_around": 4.057, "median_bond_angstrom": 1.747}}, "largest_force_left_ev_angstrom": 0.017, "structure_from_learned_potential": {"lattice_angstrom": [[12.494, 0.0, 0.0], [0.0, 12.494, 0.0], [0.0, 0.0, 12.494]], "sites_fractional": [["O", 0.5185, 0.8582, 0.1681], ["O", 0.4181, 0.4572, 0.6301], ["O", 0.3227, 0.9221, 0.0228], ["O", 0.7268, 0.1032, 0.9483], ["Ge", 0.6359, 0.0932, 0.0529], ["Ge", 0.6991, 0.0894, 0.4797], ["Ge", 0.8589, 0.4099, 0.7696], ["Ge", 0.004, 0.2142, 0.7964], ["O", 0.3187, 0.5092, 0.8296], ["O", 0.5868, 0.0645, 0.5589], ["O", 0.0781, 0.3827, 0.5216], ["Ge", 0.2005, 0.8876, 0.7443], ["O", 0.3119, 0.1496, 0.6748], ["O", 0.5019, 0.692, 0.7839], ["Ge", 0.1876, 0.1058, 0.6293], ["Ge", 0.4432, 0.7872, 0.7008], ["Ge", 0.2969, 0.6563, 0.0916], ["O", 0.7909, 0.3008, 0.2738], ["O", 0.3444, 0.6956, 0.9649], ["Ge", 0.0365, 0.4612, 0.4124], ["O", 0.7658, 0.7304, 0.2464], ["Ge", 0.2547, 0.019, 0.9552], ["O", 0.761, 0.3283, 0.7097], ["Ge", 0.3487, 0.4068, 0.7398], ["O", 0.8148, 0.4016, 0.4865], ["O", 0.1731, 0.0753, 0.0681], ["Ge", 0.8824, 0.7923, 0.2855], ["O", 0.1511, 0.8957, 0.2136], ["O", 0.3714, 0.584, 0.3998], ["O", 0.7211, 0.5238, 0.3223], ["O", 0.0167, 0.9992, 0.4392], ["O", 0.1526, 0.5038, 0.3447], ["O", 0.505, 0.758, 0.3752], ["Ge", 0.9483, 0.5828, 0.6132], ["O", 0.403, 0.7345, 0.5774], ["O", 0.9158, 0.7156, 0.6202], ["O", 0.1583, 0.68, 0.1243], ["O", 0.8557, 0.1264, 0.2196], ["O", 0.0325, 0.8262, 0.0044], ["Ge", 0.9147, 0.8708, 0.9366], ["Ge", 0.3883, 0.1655, 0.7898], ["Ge", 0.0213, 0.7064, 0.0754], ["O", 0.3217, 0.1316, 0.9077], ["Ge", 0.7043, 0.6081, 0.2088], ["O", 0.9956, 0.7268, 0.2202], ["O", 0.955, 0.045, 0.0552], ["O", 0.9288, 0.9242, 0.6292], ["O", 0.6215, 0.5097, 0.7284], ["Ge", 0.4621, 0.665, 0.4708], ["O", 0.0714, 0.1935, 0.918], ["Ge", 0.1461, 0.4595, 0.6193], ["Ge", 0.8063, 0.4199, 0.3493], ["O", 0.194, 0.9658, 0.6289], ["O", 0.2225, 0.5585, 0.5553], ["O", 0.7161, 0.6473, 0.8898], ["O", 0.6049, 0.3613, 0.5536], ["O", 0.5666, 0.5854, 0.5187], ["O", 0.8941, 0.7812, 0.8296], ["Ge", 0.5544, 0.4794, 0.61], ["Ga", 0.4318, 0.9609, 0.1154], ["O", 0.9102, 0.8023, 0.4218], ["Ge", 0.7216, 0.1707, 0.2407], ["O", 0.6428, 0.212, 0.1321], ["Ge", 0.6005, 0.6024, 0.8321], ["O", 0.5677, 0.6356, 0.1938], ["O", 0.8459, 0.5155, 0.6771], ["O", 0.7573, 0.5403, 0.1039], ["O", 0.0598, 0.5438, 0.6895], ["Ge", 0.2134, 0.0175, 0.2049], ["O", 0.1863, 0.7195, 0.3894], ["O", 0.9687, 0.5685, 0.4738], ["O", 0.6514, 0.1318, 0.3543], ["Ge", 0.489, 0.7438, 0.2364], ["Ge", 0.0451, 0.1509, 0.0479], ["O", 0.7811, 0.9782, 0.4632], ["O", 0.023, 0.258, 0.1314], ["Ga", 0.1471, 0.7625, 0.2607], ["O", 0.5093, 0.0975, 0.7775], ["O", 0.3495, 0.7143, 0.207], ["O", 0.8942, 0.9239, 0.2462], ["O", 0.8204, 0.8854, 0.0383], ["Ge", 0.8479, 0.9933, 0.1349], ["Ge", 0.3878, 0.5603, 0.9383], ["Ge", 0.9088, 0.9273, 0.4898], ["Ga", 0.9421, 0.2501, 0.2516], ["Ge", 0.9595, 0.8118, 0.7088], ["Ge", 0.7381, 0.3222, 0.5742], ["O", 0.707, 0.0205, 0.1552], ["O", 0.9458, 0.4233, 0.3098], ["O", 0.1712, 0.9703, 0.8553], ["O", 0.3295, 0.5212, 0.0646], ["Ge", 0.0787, 0.1188, 0.4047], ["O", 0.222, 0.3696, 0.6927], ["O", 0.9934, 0.2256, 0.3845], ["Ge", 0.2338, 0.5922, 0.4209], ["O", 0.7164, 0.0129, 0.7379], ["O", 0.1796, 0.147, 0.497], ["O", 0.5373, 0.8877, 0.6834], ["O", 0.5109, 0.0483, 0.028], ["O", 0.3488, 0.0274, 0.2185], ["Ga", 0.8101, 0.566, 0.9706], ["O", 0.7727, 0.1925, 0.5364], ["O", 0.5239, 0.5359, 0.9318], ["O", 0.9478, 0.6142, 0.0111], ["O", 0.913, 0.9851, 0.8551], ["Ge", 0.8001, 0.0666, 0.8355], ["O", 0.4164, 0.3021, 0.8019], ["O", 0.8689, 0.1808, 0.7998], ["Ge", 0.5842, 0.0177, 0.691], ["O", 0.1402, 0.1097, 0.2783], ["O", 0.3278, 0.8345, 0.7641], ["O", 0.0738, 0.1477, 0.697], ["O", 0.0971, 0.7955, 0.7361], ["O", 0.8328, 0.441, 0.9], ["O", 0.988, 0.3487, 0.7608]]}, "structure_after_r2scan": {"lattice_angstrom": [[12.305, 0.263, -0.058], [0.263, 13.006, 0.022], [-0.058, 0.022, 12.214]], "sites_fractional": [["O", 0.5283, 0.8649, 0.17], ["O", 0.4256, 0.4779, 0.672], ["O", 0.3305, 0.9242, 0.0151], ["O", 0.7211, 0.11, 0.9363], ["Ge", 0.6309, 0.1009, 0.0449], ["Ge", 0.6907, 0.0982, 0.481], ["Ge", 0.8604, 0.4144, 0.7722], ["Ge", 0.9944, 0.2061, 0.784], ["O", 0.3183, 0.4594, 0.8746], ["O", 0.5762, 0.0615, 0.5523], ["O", 0.0935, 0.3836, 0.5106], ["Ge", 0.2, 0.8888, 0.74], ["O", 0.3154, 0.1417, 0.6624], ["O", 0.508, 0.7042, 0.7918], ["Ge", 0.1898, 0.0996, 0.6202], ["Ge", 0.4459, 0.7895, 0.6993], ["Ge", 0.3031, 0.661, 0.0957], ["O", 0.7866, 0.3059, 0.2669], ["O", 0.3313, 0.6743, 0.9553], ["Ge", 0.0406, 0.4639, 0.4054], ["O", 0.7656, 0.7286, 0.2587], ["Ge", 0.2538, 0.0174, 0.9479], ["O", 0.7565, 0.3396, 0.7196], ["Ge", 0.3588, 0.3939, 0.7565], ["O", 0.8132, 0.3862, 0.488], ["O", 0.1702, 0.0693, 0.0627], ["Ge", 0.8779, 0.7979, 0.2887], ["O", 0.1513, 0.8968, 0.2152], ["O", 0.3716, 0.5938, 0.3906], ["O", 0.7221, 0.5243, 0.3304], ["O", 0.0178, 0.9989, 0.4436], ["O", 0.1515, 0.5142, 0.3358], ["O", 0.5072, 0.7601, 0.3785], ["Ge", 0.9539, 0.5784, 0.6153], ["O", 0.3963, 0.7338, 0.5793], ["O", 0.9234, 0.7076, 0.6243], ["O", 0.1628, 0.6852, 0.1304], ["O", 0.8477, 0.1282, 0.2203], ["O", 0.0365, 0.8274, 0.0037], ["Ge", 0.9152, 0.8757, 0.937], ["Ge", 0.3886, 0.1539, 0.7831], ["Ge", 0.0251, 0.7126, 0.0756], ["O", 0.3102, 0.1288, 0.8976], ["Ge", 0.7105, 0.6109, 0.2172], ["O", 0.9951, 0.7384, 0.2212], ["O", 0.9541, 0.0389, 0.0622], ["O", 0.9258, 0.9173, 0.6304], ["O", 0.6387, 0.5292, 0.7307], ["Ge", 0.4587, 0.669, 0.4694], ["O", 0.0579, 0.1779, 0.9099], ["Ge", 0.1591, 0.454, 0.6139], ["Ge", 0.8059, 0.4167, 0.3502], ["O", 0.1941, 0.965, 0.6226], ["O", 0.2316, 0.5516, 0.5521], ["O", 0.7165, 0.6533, 0.9059], ["O", 0.5977, 0.3745, 0.5618], ["O", 0.5616, 0.5871, 0.5223], ["O", 0.8949, 0.7878, 0.83], ["Ge", 0.557, 0.4914, 0.6227], ["Ga", 0.4368, 0.9642, 0.1133], ["O", 0.9097, 0.8102, 0.427], ["Ge", 0.715, 0.1834, 0.2383], ["O", 0.6368, 0.2173, 0.1225], ["Ge", 0.6037, 0.6108, 0.8398], ["O", 0.5732, 0.6448, 0.1925], ["O", 0.8504, 0.5141, 0.6748], ["O", 0.7746, 0.5439, 0.1159], ["O", 0.0682, 0.5308, 0.69], ["Ge", 0.21, 0.0134, 0.202], ["O", 0.1806, 0.72, 0.3957], ["O", 0.9659, 0.563, 0.472], ["O", 0.6448, 0.151, 0.3551], ["Ge", 0.4962, 0.754, 0.2353], ["Ge", 0.0374, 0.1423, 0.0445], ["O", 0.78, 0.9933, 0.4621], ["O", 0.0126, 0.2506, 0.1225], ["Ga", 0.1477, 0.7701, 0.2647], ["O", 0.5039, 0.0724, 0.7797], ["O", 0.3552, 0.7354, 0.2001], ["O", 0.8788, 0.9265, 0.2542], ["O", 0.8201, 0.8893, 0.0409], ["Ge", 0.8411, 0.9958, 0.1372], ["Ge", 0.3901, 0.5439, 0.9539], ["Ge", 0.907, 0.9331, 0.489], ["Ga", 0.9368, 0.2445, 0.2479], ["Ge", 0.9626, 0.8067, 0.7065], ["Ge", 0.7306, 0.3235, 0.5819], ["O", 0.6991, 0.0272, 0.1497], ["O", 0.9466, 0.4171, 0.3095], ["O", 0.1652, 0.969, 0.8514], ["O", 0.351, 0.5308, 0.0944], ["Ge", 0.072, 0.1136, 0.4008], ["O", 0.2374, 0.3657, 0.6897], ["O", 0.9822, 0.2181, 0.3862], ["Ge", 0.2325, 0.5947, 0.4175], ["O", 0.715, 0.9998, 0.7316], ["O", 0.1836, 0.1364, 0.4838], ["O", 0.5406, 0.8797, 0.6646], ["O", 0.5041, 0.0577, 0.0266], ["O", 0.3467, 0.0234, 0.2186], ["Ga", 0.8198, 0.5708, 0.9775], ["O", 0.7519, 0.1932, 0.556], ["O", 0.528, 0.5346, 0.93], ["O", 0.957, 0.6216, 0.0104], ["O", 0.9135, 0.9873, 0.8568], ["Ge", 0.7966, 0.0633, 0.8246], ["O", 0.4315, 0.2803, 0.7904], ["O", 0.8615, 0.1667, 0.7704], ["Ge", 0.5808, 0.0046, 0.6826], ["O", 0.1245, 0.1024, 0.2678], ["O", 0.3331, 0.8446, 0.7656], ["O", 0.0738, 0.1508, 0.6821], ["O", 0.1041, 0.7951, 0.7311], ["O", 0.8425, 0.4506, 0.9051], ["O", 0.9831, 0.3385, 0.7604]]}, "run_times": ["r²SCAN and HSE06 on the channel in our DFT code, 2 runs (3 to 12 atoms): 24 to 45 s each on 16 vCPUs (AMD EPYC, Intel Xeon).", "melt, quench and vibrations of the glass with PET-MAD, 6 runs (115 atoms): 2,161 to 2,364 s each on 4 vCPUs (AMD EPYC).", "r²SCAN relaxation of the glass in our DFT code, 6 runs (115 atoms): 174 to 769 s each on 16 vCPUs (AMD EPYC, Intel Xeon).", "levels of the glass in our DFT code, once with HSE06 and twice with dielectric-dependent PBE0, 6 runs (115 atoms): 509 to 985 s each on 16 vCPUs (AMD EPYC, Intel Xeon).", "melt and quench of the film with PET-MAD, 16 runs (142 atoms): 1,406 to 2,376 s each on 4 vCPUs (AMD EPYC, Intel Xeon).", "relaxation of the sheet on the film with PET-MAD and D3, 16 runs (178 atoms): 425 to 786 s each on 4 vCPUs (AMD EPYC).", "r²SCAN+rVV10 relaxation of the stack in our DFT code, 16 runs (178 atoms): 83 to 462 s each on 16 vCPUs (AMD EPYC, Intel Xeon)."]}